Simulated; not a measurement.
{"formula": "CdSiAsP", "space_group": "Cc", "property": "point defect", "of": {"defect": "As on Si's site"}, "method": {"name": "HSE06 supercell at one k-point, with the atoms held where r²SCAN left them after a search in PBEsol, and corrected for its size", "program": "VASP 6.6.1, with our DFT code for the band gap and the permittivities, and pydefect 0.10.1 for the correction"}, "notes": ["Charges from +1 to −1 were calculated, in a supercell of 48 atoms whose images lie 10.6 Å apart. There, at one mean-value k-point, away from Γ, VASP relaxed ten defect structures with PBEsol, and then, with r²SCAN, the best at each charge that the defect held. A relaxation stops, often at its first step in the second functional, once it is predicted to gain under 4 meV more in the first or 8 meV in the second, and that gain is counted. One that runs out of steps may have up to 50 meV left. The size correction (after Kumagai and Oba) uses a static permittivity of 12.5 to 13.2 by axis.", "Only the nearest neighbours are listed, so longer bonds may be left out.", "The remaining notes are on the crystal's structure and ground state.", "The gap in r²SCAN is typically 20 to 30% too narrow, by our tests."], "structure": {"cell": {"a": 8.217, "b": 8.213, "c": 6.694, "beta": 127.05}, "sites": [["Cd", "4a", 0, 0.1332, 0], ["Si", "4a", 0.0128, 0.38, 0.5], ["As", "4a", 0.1545, 0.1443, 0.7493], ["P", "4a", 0.1121, 0.3991, 0.251]], "relaxed_in": "r²SCAN", "starting_structure": "a calculated one from the Open Quantum Materials Database"}, "values": {"host_band_gap_eV": 1.82, "stable_charges": [1, 0, -1], "transition_levels": [{"charges": "+1/0", "above_valence_band_eV": 1.26, "below_conduction_band_eV": 0.56}, {"charges": "0/-1", "above_valence_band_eV": 1.56, "below_conduction_band_eV": 0.26}]}, "ground_state": {"method": "r²SCAN", "program": "our DFT code", "energy_above_hull_meV_per_atom": 3, "magnetic_order": "none"}, "notes_on_the_results": {"notes": ["VASP then ran HSE06 on three of the defect's structures and on the perfect cell, with the atoms held. Those are the states that were stable in r²SCAN or might become so, and the hybrid hasn't tested any other charge. The valence-band top is the perfect cell's highest level, moved by r²SCAN's step from its k-point to the true top, and the gap of 1.8 eV is HSE06's by our DFT code.", "As the Fermi level rises through the gap, the defect's charge goes from +1 to 0, then −1. (+1/0) lies 1.26 eV above the valence-band top and 0.56 eV below the conduction-band bottom. (0/−1) lies 1.56 eV above the valence-band top and 0.26 eV below the conduction-band bottom.", "Counting from the valence-band top, the study from r²SCAN's energies, in the same gap, has (+1/0) at 1.15 eV; (0/−1) at 1.49 eV.", "At a charge of +1, it has 2 P at 2.35 Å and 2 As at 2.43 to 2.46 Å, where Si had 2 P at 2.26 Å and 2 As at 2.36 Å. At a charge of 0, with one unpaired electron and 77% of the atoms' spin on two P and three As, it has 2 P at 2.40 to 2.43 Å and 2 As at 2.47 to 2.52 Å, where Si had 2 P at 2.26 Å and 2 As at 2.36 Å. At a charge of −1, it has 2 P at 2.47 to 2.52 Å and 2 As at 2.51 to 2.57 Å, where Si had 2 P at 2.26 Å and 2 As at 2.36 Å."], "on_the_method": {"known_error": "This sort of defect wasn't checked systematically, but donors' levels deeper than 0.1 eV were 0.3 eV from measured ones on average, and anion vacancies' 0.5 eV."}}, "run_times": {"this_property": ["Our DFT code, r²SCAN single point (8 atoms, 60 k-points): 10 s on 4 vCPUs (AMD EPYC).", "Our DFT code, HSE06 single point with band energies (8 atoms, 80 k-points, bands at 4 k-points): 86 s on 16 vCPUs (AMD EPYC).", "Our DFT code, r²SCAN single point with band energies (8 atoms, 5×5×5 k-mesh, bands at 4 k-points): 13 s on 4 vCPUs (AMD EPYC).", "Our DFT code, r²SCAN DFPT Γ-point phonons, permittivity and Born charges with their ground state (8 atoms, 128 k-points, further k-points of its own for the field's response): 90 s on 16 vCPUs (AMD EPYC).", "pydefect, finite-size charge corrections, 12 runs: 2 s each on 4 vCPUs (AMD EPYC), summing to 24 s.", "Its runs, timed or not, include those on the perfect crystal, and the semilocal search for the defect's structures."]}}